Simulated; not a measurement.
{"formula": "MoS2", "space_group": "P6_3/mmc", "property": "point defect", "of": {"defect": "interstitial Ru"}, "method": {"name": "HSE06 supercell at one k-point, with the atoms relaxed from where r²SCAN+rVV10 left them after a search in PBEsol, and corrected for its size, with r²SCAN+rVV10's changes of energy in a larger supercell of 114 atoms", "program": "VASP 6.6.1, with our DFT code for the band gap and the permittivities, and pydefect 0.10.1 for the correction", "known_error": "Twelve levels of V to Ni in five semiconductors, none an oxide or halide, lay 0.2 eV too near the valence band on average and up to 0.75; those tests had no larger supercell, no relaxation in the hybrid and no 4d or 5d guest. This method failed a later check on impurities of many sorts, though it would have passed without the cases in Ge. It missed 11 of 52 measured levels, and we allowed at most a fifth. With each missed one put at a band edge, it was off by 17% of the gap on average, and a guess of mid-gap by 24%. That leaves out 54 more, which it hadn't settled or hadn't been run for. Of the 33 in hosts other than Ge it missed 2, and was off by 9%, against that guess's 24%."}, "notes": ["Charges from +4 to −2 were calculated, in a supercell of 54 atoms whose images lie 9.5 Å apart. There, at one mean-value k-point, away from Γ, VASP relaxed 24 defect structures with PBEsol, and then, with r²SCAN+rVV10, the best at each charge that the defect held. A relaxation stops, often at its first step in the second functional, once it is predicted to gain under 4 meV more in the first or 8 meV in the second, and that gain is counted. One that runs out of steps may have up to 50 meV left. The size correction (after Kumagai and Oba) uses a static permittivity of 5.8 to 14.8 by axis.", "Each charge's spin was chosen at a k-point that splits degenerate levels, and in PBEsol unless another came close there, so a higher one may be the true one. Only its likeliest places were calculated, so a lower one may have been missed. Only the nearest neighbours are listed, so longer bonds may be left out."], "caution": "Some of these results are doubtful; see the notes after them.", "structure": {"cell": {"a": 3.173, "c": 12.435}, "sites": [["Mo", "2c", "1/3", "2/3", 0.25], ["S", "4f", "1/3", "2/3", 0.6249]], "relaxed_in": "r²SCAN+rVV10", "starting_structure": "a measured one from the Crystallography Open Database"}, "values": {"host_band_gap_eV": 1.45, "stable_charges": null, "transition_levels": [{"charges": "+2/0", "above_valence_band_eV": null, "below_conduction_band_eV": null}, {"charges": "0/-1", "above_valence_band_eV": 0.88, "below_conduction_band_eV": 0.57}, {"charges": "-1/-2", "above_valence_band_eV": 1.33, "below_conduction_band_eV": 0.12}]}, "ground_state": {"method": "r²SCAN+rVV10", "program": "our DFT code", "energy_above_hull_meV_per_atom": 0, "magnetic_order": "none"}, "notes_on_the_results": {"notes": ["VASP then relaxed the perfect cell and five of the defect's structures in HSE06, on the same lattice but without dispersion forces. The perfect cell's atoms moved by up to 0.02 Å, which gained 0.19 eV, and the defect's structures were given the same moves beforehand. The valence-band top is the perfect cell's highest level, moved by r²SCAN's step from its k-point to the true top. The gap of 1.45 eV is HSE06's by our DFT code on r²SCAN's structure, less the 0.02 eV by which relaxing narrowed it at the cell's k-point.", "At a charge of +1 the relaxation missed a lower structure, that of the next charge, so its levels aren't settled.", "With r²SCAN+rVV10, VASP also relaxed the states that are stable or nearly so in a larger supercell, of 114 atoms whose images lie 13.8 Å apart, and corrected them likewise. That changed their energies by +0.10 eV at +2, +0.07 eV at +1, +0.02 eV at 0, +0.06 eV at −1 and +0.19 eV at −2. HSE06 wasn't run in that cell, and its energies at those charges are given the same changes. A still larger cell might move a level by up to as much again, either way.", "As the Fermi level rises through the gap, the defect's charge seems to go from +2 to 0, then −1, then −2. (+2/0) isn't settled, and came out 0.58 eV above the valence-band top and 0.88 eV below the conduction-band bottom. It takes more than one electron at once (negative U), and there the charge +1 lies 0.14 eV higher. (0/−1) lies 0.88 eV above the valence-band top and 0.57 eV below the conduction-band bottom. (−1/−2) lies 1.33 eV above the valence-band top and 0.12 eV below the conduction-band bottom.", "Counting from the valence-band top, the study from r²SCAN+rVV10's energies, in HSE06's gap of 1.47 eV on r²SCAN's structure, has (+2/0) at 0.39 eV; (0/−1) at 0.81 eV; (−1/−2) at 1.21 eV.", "At a charge of +2, it has 6 S at 2.39 Å. At a charge of 0, it has 4 S at 2.20 Å. At a charge of −1, with one unpaired electron and 36% of the atoms' spin on one Ru, it has 4 S at 2.20 Å. At a charge of −2, it has 4 S at 2.17 to 2.21 Å and 1 Mo at 2.63 Å.", "The defect's own relaxation in HSE06 gained 0.01 eV at +2, 0.01 eV at +1, 0.01 eV at 0, 0.01 eV at −1 and 0.02 eV at −2.", "The following capture's numbers are only for information, and aren't settled, since one of its two states isn't counted as stable. At a charge of +2 the defect can capture an electron from the conduction-band bottom, which frees 0.73 eV. Its luminescence isn't settled, since with the atoms held the charge of +1 came out below its relaxed state, so these numbers are only for information. The relaxation is −0.12 eV within the cell, and −0.13 eV with the correction for its size, which would put the emission's peak at 0.86 eV. This capture is at the level (+2/+1), 0.72 eV above the valence-band top and 0.73 eV below the conduction-band bottom. That isn't among the levels above, since the state at a charge of +1 misses being stable by 0.14 eV where it comes nearest. In that state, with one unpaired electron and 63% of the atoms' spin on one Ru, it has 4 S at 2.21 to 2.26 Å.", "Where Ru has a partly filled d or f shell, its levels are less sure, since its starting structures and spins come from semilocal functionals, and a hybrid too can misplace such a shell. That near the conduction-band bottom, and at so high a charge, (−1/−2) may not lie in the gap at all, given the error of the correction for the cell's size.", "In r²SCAN another spin lay about as low at a charge of 0. The hybrid may not have been run with that spin, so such a charge may be more stable than it seems here.", "This defect has no settled list of stable charges in HSE06, so the functionals aren't compared on those, or on whether it has donor or acceptor levels. Of the levels that can be compared, (−1/−2) differs most: r²SCAN+rVV10 and HSE06 put it 82% and 92% of the way up their gaps, and differ by 10% of the gap. Levels that aren't settled in HSE06 are left out of this comparison, and the functionals may differ more on those. These results aren't independent: the hybrid starts from r²SCAN+rVV10's structures and spins and tries no other charge, and r²SCAN+rVV10 takes HSE06's band edges. The defect wasn't calculated in DD-RSH-CAM.", "Across a series of dopants between the atoms in this crystal, r²SCAN+rVV10 and HSE06 mostly agree on the trend of the levels that both give as values. Among 18 dopants, 64 pairs of those levels have the same charges and lie at least 5% of the gap apart in some functional, and both put 55 of these pairs in the same order. That leaves out any level that one of them doesn't settle, on which they may agree less. On whether a dopant can turn positive, negative, both or neither anywhere in the gap, they agree for 22 of the 23 whose stable charges both give. DD-RSH-CAM has too few of those levels to be compared.", "The remaining notes are on the crystal's structure and ground state.", "At its size, the gap in r²SCAN+rVV10 is typically 20 to 40% too narrow, by our tests, and can be under half the real one."]}, "run_times": {"this_property": ["Our DFT code, r²SCAN single point, 2 runs (6 atoms): 4 s (98 k-points) and 9 s (432 k-points) on 4 vCPUs (Intel Xeon).", "Our DFT code, r²SCAN single point with band energies, 4 runs (6 atoms): from 7 s (98 k-points, bands at 8 k-points) to 11 s (98 k-points, bands at 79 k-points) on 4 vCPUs (Intel Xeon), summing to 34 s.", "Our DFT code, HSE06 single point with band energies (6 atoms, 243 k-points, bands at 4 k-points): 47 s on 16 vCPUs (Intel Xeon).", "Our DFT code, r²SCAN DFPT Γ-point phonons, permittivity and Born charges with their ground state (6 atoms, 243 k-points, further k-points of its own for the field's response): 12 s on 16 vCPUs (Intel Xeon).", "pydefect, finite-size charge corrections, 35 runs: 2 to 4 s each on 4 vCPUs, summing to 81 s.", "Its runs, timed or not, include those on the perfect crystal, and the semilocal search for the defect's structures."]}}